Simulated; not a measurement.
{"formula": "EuTiF6", "space_group": "Fm-3m", "property": "Bader charges", "method": {"name": "r²SCAN, with Bader's analysis of the density", "program": "our DFT code", "known_error": "In our tests on over 100 crystals, our DFT code's and VASP's mean charges of an element differed by 0.01 e in the median, and by about 0.3 e at most, in perchlorates, where our DFT code's match a calculation with all the electrons."}, "notes": ["A Bader charge is not an oxidation state: in a salt it's usually smaller, and in an alloy it also counts how the atoms share the space.", "Our own script averages the atoms' charges, and gives any maximum of the density on a bond between two like atoms of a non-metal or metalloid to those atoms.", "The remaining notes are on the crystal's structure and ground state.", "r²SCAN can make the volume of a compound of divalent Eu 5% too small.", "r²SCAN puts europium's filled 4f states too high, so the real gap may be much wider than r²SCAN's.", "r²SCAN can choose the wrong magnetic order, or give one to a crystal that really has none."], "structure": {"cell": {"a": 8.5}, "sites": [["Eu", "4a", 0, 0, 0], ["Ti", "4b", 0.5, 0.5, 0.5], ["F", "24e", 0.2772, 0, 0]], "relaxed_in": "r²SCAN", "starting_structure": "a calculated one, made by putting other elements into a structure from the Materials Project or the Crystallography Open Database and relaxing it with the learned potential PET-OMat"}, "values": {"mean_charges_e": {"Eu": 1.94, "Ti": 2.48, "F": -0.74}, "mean_basin_volumes_Å3": {"Eu": 18.5, "Ti": 6.8, "F": 17.0}}, "ground_state": {"method": "r²SCAN", "program": "our DFT code", "energy_above_hull_meV_per_atom": 6, "magnetic_order": "ferromagnetic"}, "notes_on_the_results": {"notes": ["The basins leave out 17% of the cell, where the density is under 0.001 electrons per bohr³."]}, "run_times": {"this_property": ["Our DFT code, r²SCAN single point with Bader charges (8 atoms, 8×8×8 k-mesh, spin-polarised): 47 s on 4 vCPUs (Intel Xeon)."]}}